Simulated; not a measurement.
{"formula": "RbHgNpTe3", "space_group": "Cmcm", "property": "orbital make-up of the electronic states", "method": {"name": "r²SCAN+rVV10, with Löwdin's projections of the states", "program": "our DFT code", "known_error": "In our tests on 61 crystals, our DFT code and VASP agreed within 0.05 eV on a centre and 1 point on a share nine times in ten, but another choice of orbitals often changes a share by 10 to 60% of itself, and typically moves a centre by 0.1 eV, or by 0.3 for an early metal's d and 0.7 for a metal's p."}, "notes": ["Our DFT code projects the states on free atoms' orbitals, made orthogonal by Löwdin's method, and our own script averages over energy, so counts and shares are approximate.", "A shell's centre is the mean energy of the middle 80% of its filled states, over all its element's atoms, and its marks are the means around their 10% and 90% points. Its count includes its share of the bonds, so a formally empty shell has one too.", "Energies are from the valence-band top, and states are counted down to −12 eV, or −17 for Rb 4p, Hg 5d, Np 6d, Te 5s and Te 5p. A shell may have gaps between its marks, so its centre is a mean and needn't be a level. Weight in a distant band can pull a mark far out, and the centre too.", "In reality the 5f states of Np are much changed by spin–orbit coupling and by correlation, which are left out, so their figures are only a rough guide.", "The shares of the highest filled and the lowest empty state are means over any states that are degenerate with them. Those within 0.3 eV can differ, since a flatter band nearby can outweigh that state.", "The d shell of Np is wide enough to take in part of the neighbours' states, so its weight in the filled states can be too high.", "These states are calculated without spin–orbit coupling, which would split Hg 5d, Rb 4p and Te 5p, and could mix or swap the make-up of the band edges.", "The remaining notes are on the crystal's structure and ground state.", "A partly filled 5f shell has several states in r²SCAN, and a calculation can end in one that is up to 0.1 eV per atom above the lowest, with another gap and another ranking of the magnetic orders.", "The ground state's moments on neptunium are the spins alone, without the orbital moments that spin–orbit coupling brings. The real moments on neptunium, and their order, may be quite different, or they may vanish.", "The ground state's two gaps alone don't show whether spin–orbit coupling has inverted the bands.", "With moments on an open 5f shell, the gap in r²SCAN+rVV10 was typically one to two thirds of HSE06's in our tests, both without spin–orbit coupling, which may narrow them.", "With spin–orbit coupling a gap in r²SCAN+rVV10 is usually too narrow, unless the bands are inverted, so it needn't be nearer the real one than the gap without.", "r²SCAN+rVV10 can choose the wrong magnetic order, or give one to a crystal that really has none."], "caution": "Some of these results are doubtful; see the notes after them.", "structure": {"cell": {"a": 4.56, "b": 15.909, "c": 11.896}, "sites": [["Rb", "4c", 0, 0.2473, 0.25], ["Hg", "4c", 0, 0.5418, 0.25], ["Np", "4a", 0, 0, 0], ["Te", "4c", 0, 0.9274, 0.25], ["Te", "8f", 0, 0.3659, 0.5504]], "relaxed_in": "r²SCAN+rVV10", "starting_structure": "a calculated one from the Open Quantum Materials Database"}, "values": {"filled_shells": {"Rb 4p": {"electrons_per_atom": 6.0, "centre_eV": -11.91, "lower_mark_eV": -12.1, "upper_mark_eV": -11.4}, "Hg 5d": {"electrons_per_atom": 9.9, "centre_eV": -7.73, "lower_mark_eV": -8.0, "upper_mark_eV": -7.4}, "Np 6d": {"electrons_per_atom": 2.0, "centre_eV": null, "lower_mark_eV": null, "upper_mark_eV": -1.8}, "Np 5f": {"electrons_per_atom": 4.2, "centre_eV": -0.88, "lower_mark_eV": -1.8, "upper_mark_eV": -0.5}, "Te 5s": {"electrons_per_atom": 1.8, "centre_eV": -11.22, "lower_mark_eV": -12.0, "upper_mark_eV": -8.6}, "Te 5p": {"electrons_per_atom": 4.7, "centre_eV": -2.48, "lower_mark_eV": -4.5, "upper_mark_eV": -1.4}}, "shares_within_0.3_eV_of_the_valence_band_top_percent": {"Np 5f": 60, "Te 5p": 35, "Np 6d": 3, "Hg 5d": 1, "the rest": 1}, "shares_within_0.3_eV_of_the_conduction_band_bottom_percent": {"Te 5p": 30, "Np 6d": 9, "Te 5s": 6, "Np 5f": 4, "the rest": 51}, "shares_of_the_highest_filled_state_percent": {"Np 5f": 50, "Te 5p": 47, "Hg 5d": 2, "the rest": 1}, "shares_of_the_lowest_empty_state_percent": {"Te 5p": 27, "Np 6d": 13, "Te 5s": 8, "the rest": 51}, "other_spins_edge_below_the_valence_band_top_eV": 0.87, "other_spins_edge_above_the_conduction_band_bottom_eV": 0.06, "top_and_bottom_have_opposite_spins": false}, "ground_state": {"method": "r²SCAN+rVV10", "program": "our DFT code", "energy_above_hull_meV_per_atom": 0, "magnetic_order": "ferromagnetic", "kind_of_order_is_decided_in_this_method": false}, "notes_on_the_results": {"notes": ["Part of Np 6d lies far down, among the s bands, which pull its lower mark down to −10.9 eV, and can pull its centre too, which comes out at −3.74 eV, so neither is given as a value.", "The highest energy at which Rb 4p holds most of the states is −11.66 eV, with no empty range between that and the next filled states.", "The rest of the states lies in shells that aren't named, such as most elements' outer s, or in no orbital, as between the atoms. At the conduction-band bottom it is so large that the named shells are a poor description. Most metals' empty p shells aren't projected on, so their neighbours' counts and shares take in part of that weight.", "The remaining notes are on the crystal's structure and ground state.", "The crystal's relaxation began in space group P2_1/m with 12 atoms in the primitive cell, and ended within 0.03 Å of the higher symmetry of space group Cmcm.", "The magnetic order is undecided, since the lowest states are too close to rank with confidence.", "The gap depends on the order: in r²SCAN+rVV10 and on the same k-points, another state, with opposed spins and no net moment, has a gap that is 0.07 eV wider."]}, "run_times": {"this_property": ["Our DFT code, r²SCAN+rVV10 single point with density of states (12 atoms, 84 k-points, 455-point k-mesh for the density of states, spin-polarised): 3.9 min on 16 vCPUs (Intel Xeon)."]}}